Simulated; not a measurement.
{"formula": "LaNiPdSbAs", "space_group": "P4/nmm", "property": "optical response and colour of a metal", "method": {"name": "r²SCAN", "program": "dft", "known_error": "In our tests on 21 metals, its reflectance near 633 nm missed the measured one by 4 percentage points in the median, but by 19 to 28 in copper, TiN and AuAl₂, and in an earlier test by 38 in VN."}, "notes": ["The spectrum is that of independent particles, without local fields or spin–orbit coupling. The free electrons' damping isn't calculated, but taken as 0.1 eV. The transitions between bands are smeared by 0.1 eV, and their lifetimes, which would smooth peaks and dips, are left out.", "A reflectance is a flat surface's at normal incidence, and the colour is that of its mirror reflection in daylight. They and ε are means over polarisations. The film is free-standing and has that mean ε, and the sunlight is AM1.5G. The sphere is far smaller than the wavelength, and a value for a range is a mean over photon energy.", "r²SCAN misplaces the f levels of La, so the transitions from or to them are unreliable.", "The lowest plasmon is taken as the first energy at which ε₁ rises through zero with an ε₂ under 2, or under 5 if that zero is sharp. The strongest peak of energy loss can lie far higher. Over 8 eV ε₁ often grazes zero, so the plasmon can be many eV wide, and another zero could have counted. Its energy hasn't been tested against measurement."], "values": {"unscreened_plasma_energy_of_free_electrons_eV": 3.64, "least_unscreened_plasma_energy_over_polarisations_eV": 2.68, "polarisation_of_plasmon_and_onset": "across c", "lowest_plasmon_eV": 14.71, "interband_onset_eV": null, "reflectance_percent": {"450 nm": 44, "550 nm": 45, "633 nm": 46, "650 nm": 47}, "permittivity_at_633_nm": {"ε1": 2.1, "ε2": 15}, "interband_ε2": {"0.5 eV": 48, "0.75 eV": 42, "1 eV": 36, "1.25 eV": 22, "1.5 eV": 16, "2 eV": 14, "3 eV": 11, "5 eV": 7.4}, "colour_CIELAB": {"L*": 73, "a*": -1, "b*": 2, "C*": 2}, "sunlight_absorbed_by_an_opaque_piece_percent": 47, "daylight_through_a_10_nm_film_percent": 31, "width_of_hyperbolic_range_eV": 0.0, "absorption_of_a_small_sphere_in_water_um2_per_um3": {"400 to 700 nm": 17, "700 to 1350 nm": 7.4}, "mean_interband_ε2_from_800_to_2500_nm": 32}, "structure": {"origin_choice": 2, "cell": {"a": 4.476, "c": 9.907}, "sites": [["La", "2c", 0.25, 0.25, 0.2689], ["Ni", "2c", 0.25, 0.25, 0.5945], ["Pd", "2a", 0.75, 0.25, 0], ["Sb", "2c", 0.25, 0.25, 0.8514], ["As", "2b", 0.75, 0.25, 0.5]], "relaxed_in": "r²SCAN", "starting_structure": "a calculated one from the Open Quantum Materials Database"}, "ground_state": {"method": "r²SCAN", "program": "dft", "energy_above_hull_meV_per_atom": 0, "magnetic_order": "none"}, "notes_on_the_results": {"notes": ["The free electrons' plasma energy is 3.64 eV (4.0 across c and 2.7 along c). The plasmon is given for light polarised across c, where the crystal conducts best. That polarisation's ε₁ first rises through zero at 1.62 eV, but with an ε₂ of 13 that is too damped to count as a plasmon. The lowest zero that is sharp, or has little loss, is the plasmon at 14.71 eV.", "For light polarised across c, the ε₂ of the transitions between bands is already over 1 at 0.3 eV, the lowest energy that is looked at, so no onset is given. A clear window, in which it stays under 1 just above the plasmon, is looked for only where the plasmon lies under 5 eV.", "At 633 nm, by axis, ε is 3.3 + 15i across c and −0.47 + 14i along c. Depending on the polarisation, it reflects 45% across c and 48% along c, a contrast of 3 points.", "The absorption of a small sphere of it in water has no strong, clear peak between 0.5 and 5 eV, but rises to 59 μm² per μm³ by 5 eV. The sphere's plasmon needs ε₁ near −3.5 and a small ε₂.", "From 4.46 eV to 6.62 eV, ε₁ is negative for one polarisation and positive for another, and that is the widest of several such stretches. But to count as hyperbolic it has to be larger in size than ε₂ in both, and no such range is 0.05 eV wide. Within that stretch it comes nearest at 5.52 eV, where ε is −0.87 + 7.2i across c and 1.9 + 6.4i along c."]}, "run_times": {"this_property": ["r²SCAN single point with independent-particle optics (10 atoms, 294 k-points, 147-point k-mesh for the optics, 180 bands, k·p interpolation between the k-points): 1.9 min on 4 vCPUs (AMD EPYC)."]}}